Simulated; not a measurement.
{"formula": "Fe2CuAl", "space_group": "I4/mmm", "property": "magnetic ground state among collinear orders", "method": {"name": "r²SCAN", "program": "dft", "known_error": "On metals of V to Ni other than oxides and halides in our tests, it told rightly whether a magnet has a net moment or is an antiferromagnet in 82 of 96, made strong magnets' net moments 14% too large on average, and gave moments to 13 of 22 that have no magnetic order. Its competing phases and elements may have used any of our builds. Put on one zero, their energies agreed within 0.13 meV per atom in nine of ten, but about one magnetic run in fifty ended in another state."}, "notes": ["The moments are spins alone, and a site's is that within a sphere whose radius is about 0.4 of its atom's shortest bond.", "Moments that are too large can reverse the polarisation's sign, as they do in iron.", "r²SCAN puts the magnetic metals Cr, Fe and Co too low in energy beside many of their compounds, so one that has been made can seem unstable, most of all where that element is among its competing phases.", "In our tests r²SCAN made most magnetic metals' net moments too large, a few by over half. A weak moment can be several times too large, and even a large one may not be real."], "caution": "Some of these results are doubtful; see the notes after them.", "values": {"magnetic_order": "ferromagnetic", "kind_of_order_is_decided_in_this_method": true, "net_moment_μB_per_formula_unit": 5.03, "magnetisation_T": 1.2, "site_moments_μB": {"Fe": 2.67, "Cu": 0.04, "Al": -0.1}, "spin_polarisation_at_fermi_level_percent": -23, "list_of_orders": [{"order": "parallel spins", "energy_meV_per_magnetic_atom": 0}, {"order": "spins opposed in none of the Fe–Fe pairs at 2.50 Å and half at 3.90 Å", "energy_meV_per_magnetic_atom": 27}, {"order": "spins opposed in none of the Fe–Fe pairs at 2.50 Å and all at 3.90 Å", "energy_meV_per_magnetic_atom": 61}, {"order": "spins opposed in half of the Fe–Fe pairs at 2.50 Å and half at 3.90 Å", "energy_meV_per_magnetic_atom": 256}, {"order": "spins opposed in all of the Fe–Fe pairs at 2.50 Å and none at 3.90 Å", "energy_meV_per_magnetic_atom": 508}]}, "measured": ["Measured on Fe2CuAl (F-43m): saturation moment per atom 0.825 μB (polycrystal, 5 K, SQUID magnetometry at 5 T)."], "structure": {"cell": {"a": 3.533, "c": 7.791}, "sites": [["Fe", "4d", 0, 0.5, 0.25], ["Cu", "2a", 0, 0, 0], ["Al", "2b", 0, 0, 0.5]], "relaxed_in": "r²SCAN", "starting_structure": "a calculated one from the Alexandria database"}, "ground_state": {"method": "r²SCAN", "program": "dft", "energy_above_hull_meV_per_atom": 49}, "notes_on_the_results": {"notes": ["By their coarse meshes of k-points, the list's energies can be several meV off.", "The polarisation is averaged over about 0.1 eV, and is negative since it favours the minority spin.", "This is the lowest state found from 11 collinear starts. The list's distances and energies, per Fe, are from rougher runs with fewer k-points, on the structure relaxed from parallel spins. With the two compared states relaxed and with the full k-points, the best other state of short period (spins opposed in none of the pairs at 2.50 Å and all at 3.90 Å) lies 63 meV per Fe higher. An order that turns over less often, as with two layers up and two down, or unevenly, as with one spin in four, lies closer to parallel spins, at +29 meV per Fe with the full k-points, but isn't counted as the best other state. The list leaves out further states, from +264 up."]}}